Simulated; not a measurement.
{"formula": "KOsCl6", "space_group": "C2/c", "property": "effective masses", "method": {"name": "r²SCAN+rVV10 without spin–orbit coupling or phonons, as the bare bands' conductivity masses, averaged over each edge's carriers at 300 K", "program": "The DFT code and BoltzTraP2 26.3.1"}, "notes": ["A carrier's mass is the harmonic mean over directions.", "The distance to the next band is the least at one k-point, among the states within 0.1 eV of the edge.", "Spin–orbit coupling on its heavy atoms can change the masses markedly.", "The moments are held in their order, which a real crystal may have lost at 300 K. Another order, even of nearly the same energy, can halve or double a heavy mass.", "Values are capped at 50 mₑ. A heavier mass is only rough, and the interpolation's noise can make it far too light.", "The remaining notes are on the crystal's structure and ground state.", "Without a U, the gap in r²SCAN+rVV10 of a compound with moments on an open d shell can be several times too narrow.", "With spin–orbit coupling a gap in r²SCAN+rVV10 is usually too narrow, so it needn't be nearer the real one than the gap without.", "The magnetic orders were compared without spin–orbit coupling, which is strong on Os, and can change which is lowest.", "r²SCAN+rVV10 can choose the wrong magnetic order, or give one to a crystal that really has none."], "caution": "Some of these results are doubtful; see the notes after them.", "structure": {"cell": {"a": 9.671, "b": 8.374, "c": 10.647, "beta": 94.34}, "sites": [["K", "4e", 0, 0.5119, 0.25], ["Os", "4c", 0.25, 0.25, 0], ["Cl", "8f", 0.0286, 0.1813, 0.9262], ["Cl", "8f", 0.1875, 0.5164, 0.0091], ["Cl", "8f", 0.1931, 0.2097, 0.2053]], "relaxed_in": "r²SCAN+rVV10", "starting_structure": "a calculated one from the Alexandria database"}, "values": {"electron_mass_mₑ": 7.8, "electron_masses_by_direction_mₑ": {"at 9° from [101]": 4.7, "at 14° from [10−1]": 6.0, "along b": "over 50"}, "electron_density_of_states_mass_mₑ": 6.4, "effective_density_of_conduction_states_at_300_K_per_cm3": 4.1e+20, "distance_to_the_next_conduction_band_of_its_spin_eV": 0.0, "hole_mass_mₑ": 4.5, "hole_masses_by_direction_mₑ": {"at 22° from the normal to the bc plane": 2.9, "along b": 5.6, "at 18° from [10−1]": 7.5}, "hole_density_of_states_mass_mₑ": 4.4, "effective_density_of_valence_states_at_300_K_per_cm3": 2.3e+20, "distance_to_the_next_valence_band_of_its_spin_eV": 0.0}, "ground_state": {"method": "r²SCAN+rVV10", "program": "dft", "energy_above_hull_meV_per_atom": 11, "magnetic_order": "antiferromagnetic"}, "notes_on_the_results": {"notes": ["Electrons: 4.73 mₑ at 9° from [101], 6.00 at 14° from [10−1] and over 190 along b, with a harmonic mean of 7.83. Their density-of-states mass, with all bands and valleys, is 6.41 mₑ. At the edge's own wavevector, the next band of its spin lies 0.11 eV higher. Among the states within 0.1 eV of the edge, that vertical distance falls to zero.", "The gap of these bands, 1.19 eV, is well under HSE06's, 2.21, so their edges may be other states than the real ones, or have other shapes.", "The magnetic cell is twice as large as the crystal's primitive cell. That folds the bands, so the next band can be the same one, brought from another wavevector.", "The remaining notes are on the crystal's structure and ground state.", "The crystal lies 11 meV per atom above another structure of this formula, one from our own calculations in space group C2/c too but with its atoms arranged differently.", "The ground state's band edges weren't searched for again with spin–orbit coupling, so its gap with that may be too wide."], "on_the_method": {"known_error": "We have no test on magnets or on bands as narrow as its electrons' and holes', whose masses depend strongly on the functional, and whose real carriers often hop as small polarons."}}, "run_times": {"this_property": ["r²SCAN+rVV10 single point with band energies, 8 runs (32 atoms, 48 k-points, spin-polarised): from 54 s (bands at 21 k-points) to 4.4 min (bands at 160 k-points) on 16 vCPUs, summing to 14 min.", "BoltzTraP2, band interpolation and Boltzmann transport (32 atoms, 28 bands, 443 irreducible k-points): 15 s on 4 vCPUs (AMD EPYC).", "Together these used 3.8 vCPU-hours."]}}